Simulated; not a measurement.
{"formula": "Ca3MgPt8", "space_group": "R3m", "property": "electric field gradients and quadrupole couplings", "method": {"name": "r²SCAN", "program": "dft", "known_error": "These runs use's own PAW data, which differ from the ground state's."}, "notes": ["The gradients are for atoms at rest. Vzz is the tensor's principal value of largest size. A coupling is the size of eQVzz/h, for the isotope's tabulated quadrupole moment Q (Stone, IAEA, INDC(NDS)-0833, 2021). A site's number counts its element's sites in the structure's order.", "Spin–orbit coupling is left out, which can move the gradients at and beside Pt. In our tests it moved some heavy elements' by next to nothing, and Bi's in Bi₂Se₃ by over half."], "caution": "Some of these results are doubtful; see the notes after them.", "values": {"sites": {"Ca1": {"Vzz_1e21_V_per_m2": 0.34, "asymmetry": 0.0, "isotope": "43Ca", "quadrupole_coupling_size_MHz": 0.331, "highest_NQR_line_MHz": 0.071}, "Ca2": {"Vzz_1e21_V_per_m2": 0.0}, "Ca3": {"Vzz_1e21_V_per_m2": -0.11, "asymmetry": 0.0, "isotope": "43Ca", "quadrupole_coupling_size_MHz": 0.104, "highest_NQR_line_MHz": 0.022}, "Mg": {"Vzz_1e21_V_per_m2": -0.09, "asymmetry": 0.0, "isotope": "25Mg", "quadrupole_coupling_size_MHz": 0.456, "highest_NQR_line_MHz": 0.137}, "Pt1": {"Vzz_1e21_V_per_m2": -19.7, "asymmetry": 0.0, "Vzz_axis": "along c"}, "Pt2": {"Vzz_1e21_V_per_m2": -32.3, "asymmetry": 0.0, "Vzz_axis": "along c"}, "Pt3": {"Vzz_1e21_V_per_m2": -26.2, "asymmetry": 0.32, "Vzz_axis": "at 34° to its shortest bond (to Pt)"}, "Pt4": {"Vzz_1e21_V_per_m2": -25.5, "asymmetry": 0.37, "Vzz_axis": "at 36° to its shortest bond (to Pt)"}}}, "structure": {"cell": {"a": 5.371, "c": 26.35}, "sites": [["Ca", "3a", 0, 0, 0], ["Ca", "3a", 0, 0, 0.1267], ["Ca", "3a", 0, 0, 0.5045], ["Mg", "3a", 0, 0, 0.6283], ["Pt", "3a", 0, 0, 0.314], ["Pt", "3a", 0, 0, 0.8144], ["Pt", "9b", 0.166, 0.834, 0.8989], ["Pt", "9b", 0.1679, 0.8321, 0.3965]], "relaxed_in": "r²SCAN", "starting_structure": "a calculated one from the Alexandria database"}, "ground_state": {"method": "r²SCAN", "program": "dft", "energy_above_hull_meV_per_atom": 25, "magnetic_order": "none"}, "notes_on_the_results": {"notes": ["By Löwdin's projections in the DFT code, Pt2's d orbitals hold 9.06 electrons, and dxy + dx²−y² − (dxz + dyz)/2 − dz² is +0.16, with z along the axis of Vzz; Pt3's d orbitals hold 9.07 electrons, and dxy + dx²−y² − (dxz + dyz)/2 − dz² is +0.17, with z along the axis of Vzz; Pt4's d orbitals hold 9.06 electrons, and dxy + dx²−y² − (dxz + dyz)/2 − dz² is +0.19, with z along the axis of Vzz. These counts move charge from anions to cations, so they compare only between sites with like neighbours, and to about 0.03 electron. A positive imbalance makes Vzz more positive, but uneven p orbitals, which aren't counted, often outweigh it.", "At Ca2, Vzz is under 0.005 in size, and is counted as zero.", "The gradient at Pt1, Pt2, Pt3 and Pt4 is what is left of large parts that cancel.", "At Ca1, Ca3 and Mg, a coarser mesh of k-points may change the gradient by up to a quarter, or by 0.04 × 10²¹ V/m² where it is small.", "We haven't compared a gradient at Pt1, Pt2, Pt3 and Pt4 with measurement, so the known error doesn't cover it."]}, "run_times": {"this_property": ["r²SCAN single point with electric field gradients (12 atoms, 864 k-points): 3.6 min on 4 vCPUs (Intel Xeon).", "r²SCAN single point with electric field gradients on a coarser k-mesh as a check (12 atoms, 500 k-points): 78 s on 4 vCPUs (Intel Xeon).", "r²SCAN single point (12 atoms, 500 k-points): 62 s on 4 vCPUs (AMD EPYC).", "Together these used 24 vCPU-minutes."]}}